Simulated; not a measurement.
{"formula": "Hf6CoGa2", "space_group": "P-62m", "property": "electric field gradients and quadrupole couplings", "method": {"name": "r²SCAN", "program": "dft", "known_error": "In our tests on 74 crystals, none a known magnet or with a U, 83 quadrupole couplings lay typically 10% from the measured ones, but small ones can be far off, and in four salts with nearly degenerate d orbitals Fe's Mössbauer splittings were mostly 1.6 to 3 times too large."}, "notes": ["The gradients are for atoms at rest. Vzz is the tensor's principal value of largest size. A coupling is the size of eQVzz/h, for the isotope's tabulated quadrupole moment Q (Stone, IAEA, INDC(NDS)-0833, 2021). A site's number counts its element's sites in the structure's order.", "Spin–orbit coupling is left out, which can move the gradients at and beside Hf. In our tests it moved some heavy elements' by next to nothing, and Bi's in Bi₂Se₃ by over half.", "The gradients are those of the magnetic state, whose order, uneven filling of the orbitals or slight distortion can give a site a gradient or an asymmetry that the structure's symmetry forbids. Where it makes a site's atoms differ, the largest is given. An NQR line leaves out the hyperfine field of that order, which would split it.", "The remaining notes are on the crystal's structure and ground state.", "r²SCAN puts the magnetic metals Cr, Fe and Co too low in energy beside many of their compounds, so one that has been made can seem unstable, most of all where that element is among its competing phases."], "caution": "Some of these results are doubtful; see the notes after them.", "values": {"sites": {"Hf1": {"Vzz_1e21_V_per_m2": -18.5, "asymmetry": 0.75, "isotope": "177Hf", "quadrupole_coupling_size_MHz": 1507, "highest_NQR_line_MHz": 304}, "Hf2": {"Vzz_1e21_V_per_m2": -4.3, "asymmetry": 0.75, "isotope": "177Hf", "quadrupole_coupling_size_MHz": 350, "highest_NQR_line_MHz": 70.6}, "Co": {"Vzz_1e21_V_per_m2": 10.0, "asymmetry": 0.0, "isotope": "59Co", "quadrupole_coupling_size_MHz": 102, "highest_NQR_line_MHz": 21.9}, "Ga": {"Vzz_1e21_V_per_m2": 9.44, "asymmetry": 0.0, "Vzz_axis": "along c", "isotope": "69Ga", "quadrupole_coupling_size_MHz": 39.0, "highest_NQR_line_MHz": 19.5}}}, "structure": {"cell": {"a": 7.724, "c": 3.323}, "sites": [["Hf", "3f", 0.4011, 0, 0], ["Hf", "3g", 0.7514, 0, 0.5], ["Co", "1a", 0, 0, 0], ["Ga", "2d", "1/3", "2/3", 0.5]], "relaxed_in": "r²SCAN", "starting_structure": "a calculated one from the Materials Project"}, "ground_state": {"method": "r²SCAN", "program": "dft", "energy_above_hull_meV_per_atom": 11, "magnetic_order": "ferromagnetic", "kind_of_order_is_decided_in_this_method": false}, "notes_on_the_results": {"notes": ["By Löwdin's projections, Ga's p orbital along the axis of Vzz holds 0.73 electrons, and the two across it 0.96 each on average. These counts move charge from anions to cations, so they compare only between sites with like neighbours, and to about 0.03 electron. In our tests such counts followed large changes of a gradient, but not always those of about 10%.", "At Hf1, Hf2 and Co, a coarser mesh of k-points may change the gradient by up to a quarter, or by 0.04 × 10²¹ V/m² where it is small.", "The remaining notes are on the crystal's structure and ground state.", "The magnetic order is undecided, since the lowest states are too close to rank with confidence. DFT often gives a metal weak moments that the real one lacks, so this one's may not be real.", "The moments vanish in a run with spin–orbit coupling, so the magnetic order that is given may exist only without it."]}, "run_times": {"this_property": ["r²SCAN single point with electric field gradients, 2 runs (9 atoms, spin-polarised): 2.1 min (1,539 k-points) and 3.6 min (3,025 k-points) on 16 vCPUs (AMD EPYC).", "r²SCAN single point (9 atoms, 735 k-points, spin-polarised): 7.4 min on 4 vCPUs (Intel Xeon).", "Together these used 2.0 vCPU-hours."]}}